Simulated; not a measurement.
{"material": "amorphous SiO₂/largely crystalline HfO₂ with an oxide layer of Ba, at 3.6×10¹⁴ cations/cm²", "family": "thinner and thicker dipole layers between amorphous silica and largely crystalline hafnia", "design": {"dopant": "Ba", "codopant": null, "share": 50, "cations": 4}, "added_cations_1e14_per_cm2": {"Ba": 3.63}, "method": "Learned potentials made this structure. NEP89 quenched the two films, and PET-MAD relaxed them, and then, with every mass set to 25 u, melted the middle of the stack at 5000 K, held it at 3200 K for 4.5 ps, cooled it to 1400 K in 9 ps and then to 100 K, and relaxed it. r²SCAN at 500 eV (PAW, Γ point, dipole correction) then relaxed it for up to 12 steps, towards 0.12 eV/Å. Atoms tagged 0 stayed where the potentials put them, and those tagged 2 moved as one body. The undoped stacks' and crystalline oxides' values were calculated beforehand in the DFT code, with the same PAW files. A threshold shift is the vacuum step of a blank, which is the same stack with a layer of HfO₂, less this stack's. The blank's layer has as many cations as this one. What HSE06 adds to the blank is taken from a blank with eight. No cell was tested for whether bonds still join the silica to the hafnia.", "check_against_measurements": "At this dose the method failed its check. With La, Al and Y, mean shifts from the blank were 0.165 V off, where predicting no shift gives 0.166, though the three came out in the measured order. From the stack with no layer, which wasn't the check's zero, they were 0.05 V off. The measured values were interpolated or scaled from other doses, and the other elements and quantities are unchecked at this one. No measured shift was compared for Ba.", "limits": "There is no silicon channel, gate metal or fixed charge, and the layer was put at the interface by hand. The potentials have no explicit long-range electrostatics. PET-MAD's energies favour large dipoles more than r²SCAN's do, so it probably exaggerates differences between layers. The slab's free faces can set its gap. The melt's height is fixed by an assumed volume for each oxide, which the added thickness mostly repeats.", "note": "This is one small glass. Its step scatters from glass to glass by 0.6 to 1.2 V, depending on the layer, so only the mean of many is a prediction. A state's shares are as the DFT code divides it among the atoms, and another division would give other shares.", "zero_of_the_shifts": "The blank only adds HfO₂ to HfO₂, which should shift nothing, yet its vacuum step lies 0.21 ± 0.05 V from that of the stack with no layer, for an unknown cause. So the zero of these shifts is unsure by about that much, and those from the blank were mostly more negative than the measured ones.", "threshold_shift_of_all_cells_V": {"mean": -0.871, "standard_error": 0.087, "cells": 127, "mean_from_the_stack_with_no_layer": -0.658}, "r2SCAN": {"vacuum_step_hafnia_less_silica_eV": 1.214, "slab_gap_eV": 2.733, "highest_filled_state_shares": {"O": 0.95, "Si": 0.0, "Hf": 0.05, "Ba": 0.0}, "lowest_empty_state_shares": {"O": 0.66, "Si": 0.33, "Hf": 0.0, "Ba": 0.01}, "threshold_shift_V": -2.916, "largest_force_left_eV_per_angstrom": 0.048, "dopants": {"Ba": {"effective_coordination_number": 5.64, "oxygen_bond_angstrom": 2.72, "share_of_its_oxygens_on_Si": 0.53, "share_of_its_oxygens_on_Hf": 0.65}}, "Si_O_Si_bridges": 43, "oxygens_on_one_Si": 9, "O_O_bonds": 0}, "structure_from_the_learned_potentials": {"cell_angstrom": [10.5, 10.5, 28.0], "elements": "O Si Si O O Si Si O O Si O O Si O O O O O Si O O O O O O O O O Si O O Si O O O Si Si O O O Si O O O Si O O Si O O Si Si Si O Si O O O O Si O O Si Si Si O Si Si O O O O O O Hf O Hf Hf O O O O Hf Hf O Hf O O O O O O Hf Hf O O Hf Hf O O Hf O O Hf Hf O O O O Hf Hf O O Hf O O Hf O O O O O Hf O O Hf O Hf O Hf O O O O Hf O O O Hf O O O O Hf Ba Ba Ba O Ba O O O", "tags": "01110100000101101000111101010101000000001111011110100011100101011101100111221122212122111222121122112212222111121121112212121211122222121122112111111111", "positions_angstrom": [[0.079, 10.281, 7.591], [8.579, 6.113, 12.374], [5.995, 4.786, 11.278], [0.79, 3.486, 9.702], [1.404, 2.57, 7.387], [7.114, 3.02, 9.062], [5.028, 10.358, 6.955], [2.867, 2.865, 5.277], [10.083, 4.404, 7.611], [9.795, 4.608, 5.999], [2.537, 8.238, 8.36], [8.652, 3.303, 9.495], [1.362, 2.436, 5.766], [10.294, 9.157, 14.539], [5.157, 10.5, 11.083], [9.0, 10.304, 5.432], [4.843, 9.356, 14.152], [5.268, 10.115, 8.534], [1.043, 3.939, 8.187], [8.203, 4.44, 5.648], [8.921, 9.187, 9.377], [5.6, 6.374, 11.235], [10.04, 2.747, 11.768], [4.597, 4.096, 11.845], [4.459, 1.349, 6.652], [7.744, 10.225, 11.477], [0.972, 0.906, 5.375], [4.015, 8.286, 10.424], [0.024, 10.211, 5.954], [9.985, 5.418, 11.911], [4.045, 9.175, 6.422], [6.528, 0.897, 11.275], [6.815, 3.069, 7.431], [0.403, 8.743, 5.432], [2.076, 5.134, 7.792], [9.358, 0.05, 8.643], [3.682, 5.298, 8.014], [0.218, 3.483, 5.239], [10.279, 6.094, 5.55], [7.656, 1.917, 5.312], [4.095, 6.701, 10.769], [7.174, 8.632, 15.259], [7.375, 4.965, 12.147], [1.769, 4.075, 12.382], [0.621, 7.326, 6.172], [3.759, 5.657, 9.583], [6.506, 1.836, 12.524], [5.191, 9.34, 9.96], [6.543, 8.469, 9.979], [2.228, 7.192, 5.962], [5.853, 9.601, 15.364], [4.264, 2.882, 6.123], [7.805, 0.562, 6.177], [8.265, 0.832, 7.722], [9.959, 2.639, 10.157], [6.721, 1.632, 9.816], [6.264, 4.203, 9.793], [6.435, 10.212, 6.173], [4.238, 3.925, 7.38], [3.247, 4.723, 12.67], [4.31, 6.599, 7.261], [0.849, 8.224, 10.454], [3.308, 7.849, 6.971], [0.141, 4.069, 12.584], [1.069, 8.043, 8.96], [9.959, 1.073, 9.746], [7.058, 3.302, 5.86], [7.962, 8.811, 10.66], [3.159, 6.304, 12.058], [5.545, 3.432, 5.244], [0.199, 7.421, 7.757], [10.017, 3.867, 14.038], [9.718, 7.22, 19.13], [8.598, 6.388, 13.969], [4.253, 3.788, 21.235], [0.371, 3.79, 22.71], [6.002, 9.302, 18.69], [0.703, 10.416, 15.94], [5.669, 5.542, 20.752], [3.139, 5.537, 20.947], [2.813, 0.286, 22.758], [9.984, 3.858, 16.901], [6.917, 2.037, 22.336], [3.118, 5.493, 18.745], [8.39, 5.538, 20.948], [6.918, 9.036, 22.336], [9.596, 3.82, 19.21], [7.207, 5.762, 16.325], [9.833, 6.309, 16.425], [8.062, 7.286, 22.76], [5.622, 3.79, 22.708], [5.666, 2.04, 20.75], [6.675, 2.073, 17.13], [1.668, 9.035, 22.337], [9.974, 0.299, 19.077], [4.284, 0.18, 19.105], [1.668, 5.536, 22.338], [4.254, 7.288, 21.237], [8.412, 7.527, 11.536], [6.828, 3.74, 18.195], [1.668, 2.037, 22.336], [0.372, 0.29, 22.709], [9.654, 9.062, 17.005], [9.505, 3.788, 21.236], [9.504, 7.289, 21.236], [0.371, 7.292, 22.712], [0.417, 2.041, 20.752], [1.617, 4.267, 18.377], [2.932, 7.603, 15.392], [0.188, 8.915, 18.668], [6.31, 5.666, 18.081], [3.14, 9.036, 20.948], [1.778, 9.457, 17.438], [10.481, 5.439, 18.262], [8.063, 0.286, 22.758], [1.786, 1.61, 17.736], [9.024, 7.923, 15.512], [4.124, 3.784, 19.165], [2.812, 7.284, 22.76], [3.139, 2.039, 20.947], [9.909, 1.297, 16.444], [8.39, 9.038, 20.948], [10.456, 2.201, 18.22], [2.814, 3.787, 22.761], [4.686, 2.156, 16.938], [9.503, 0.288, 21.234], [7.02, 0.388, 18.204], [8.811, 4.626, 15.55], [5.056, 9.084, 16.804], [4.253, 0.288, 21.235], [5.621, 0.292, 22.708], [0.419, 5.542, 20.753], [8.39, 2.039, 20.946], [5.621, 7.291, 22.711], [3.199, 8.065, 17.192], [0.418, 9.041, 20.752], [7.571, 3.042, 15.555], [1.979, 0.488, 14.609], [6.918, 5.536, 22.337], [5.668, 9.041, 20.753], [4.097, 7.403, 19.12], [4.454, 5.818, 17.226], [8.064, 3.786, 22.76], [3.549, 1.938, 18.506], [8.609, 1.299, 13.958], [5.275, 6.479, 14.699], [4.252, 1.836, 14.279], [1.677, 6.888, 18.127], [2.306, 8.83, 13.22], [3.66, 4.553, 14.17], [6.364, 0.633, 15.466], [6.883, 7.55, 18.514]]}, "structure_after_r2SCAN": {"cell_angstrom": [10.5, 10.5, 28.0], "elements": "O Si Si O O Si Si O O Si O O Si O O O O O Si O O O O O O O O O Si O O Si O O O Si Si O O O Si O O O Si O O Si O O Si Si Si O Si O O O O Si O O Si Si Si O Si Si O O O O O O Hf O Hf Hf O O O O Hf Hf O Hf O O O O O O Hf Hf O O Hf Hf O O Hf O O Hf Hf O O O O Hf Hf O O Hf O O Hf O O O O O Hf O O Hf O Hf O Hf O O O O Hf O O O Hf O O O O Hf Ba Ba Ba O Ba O O O", "tags": "01110100000101101000111101010101000000001111011110100011100101011101100111221122212122111222121122112212222111121121112212121211122222121122112111111111", "positions_angstrom": [[0.079, 10.281, 7.591], [8.713, 6.171, 12.375], [6.095, 4.834, 11.295], [0.823, 3.482, 9.694], [1.404, 2.57, 7.387], [7.147, 3.017, 9.075], [5.028, 10.358, 6.955], [2.867, 2.865, 5.277], [10.083, 4.404, 7.611], [9.795, 4.608, 5.999], [2.537, 8.238, 8.36], [8.692, 3.292, 9.492], [1.362, 2.436, 5.766], [10.569, 9.352, 14.497], [5.214, 10.53, 11.097], [9.0, 10.304, 5.432], [5.146, 9.559, 14.116], [5.268, 10.115, 8.534], [1.043, 3.939, 8.187], [8.203, 4.44, 5.648], [8.958, 9.185, 9.368], [5.683, 6.406, 11.133], [10.147, 2.781, 11.772], [4.702, 4.173, 11.883], [4.459, 1.349, 6.652], [7.806, 10.264, 11.467], [0.972, 0.906, 5.375], [4.069, 8.306, 10.386], [0.024, 10.211, 5.954], [10.074, 5.44, 11.832], [4.045, 9.175, 6.422], [6.59, 0.93, 11.287], [6.815, 3.069, 7.431], [0.403, 8.743, 5.432], [2.076, 5.134, 7.792], [9.358, 0.05, 8.643], [3.682, 5.298, 8.014], [0.218, 3.483, 5.239], [10.279, 6.094, 5.55], [7.656, 1.917, 5.312], [4.159, 6.723, 10.745], [7.481, 8.844, 15.198], [7.468, 5.06, 12.161], [1.903, 4.146, 12.347], [0.621, 7.326, 6.172], [3.766, 5.666, 9.576], [6.615, 1.938, 12.475], [5.24, 9.373, 9.974], [6.598, 8.52, 9.975], [2.228, 7.192, 5.962], [6.154, 9.796, 15.334], [4.264, 2.882, 6.123], [7.805, 0.562, 6.177], [8.265, 0.832, 7.722], [9.998, 2.637, 10.173], [6.751, 1.619, 9.788], [6.331, 4.21, 9.813], [6.435, 10.212, 6.173], [4.238, 3.925, 7.38], [3.358, 4.82, 12.705], [4.31, 6.599, 7.261], [0.866, 8.129, 10.473], [3.308, 7.849, 6.971], [0.276, 4.133, 12.545], [1.084, 7.984, 8.98], [9.981, 1.075, 9.741], [7.058, 3.302, 5.86], [8.012, 8.841, 10.674], [3.263, 6.378, 12.059], [5.545, 3.432, 5.244], [0.199, 7.421, 7.757], [10.206, 3.976, 14.014], [10.117, 7.474, 19.108], [8.815, 6.499, 13.948], [4.7, 4.063, 21.221], [0.818, 4.066, 22.695], [6.344, 9.499, 18.667], [0.989, 10.623, 15.911], [6.116, 5.818, 20.738], [3.586, 5.813, 20.933], [3.26, 0.562, 22.743], [10.351, 4.096, 16.869], [7.364, 2.312, 22.321], [3.484, 5.75, 18.761], [8.837, 5.814, 20.933], [7.365, 9.312, 22.321], [10.021, 4.101, 19.186], [7.529, 5.961, 16.35], [10.168, 6.532, 16.37], [8.509, 7.562, 22.745], [6.069, 4.066, 22.693], [6.113, 2.316, 20.736], [7.015, 2.276, 17.149], [2.115, 9.311, 22.322], [10.369, 0.57, 19.046], [4.661, 0.454, 19.082], [2.115, 5.812, 22.323], [4.702, 7.564, 21.222], [8.489, 7.562, 11.519], [7.233, 3.939, 18.192], [2.115, 2.312, 22.321], [0.819, 0.566, 22.694], [9.989, 9.286, 16.971], [9.952, 4.063, 21.221], [9.951, 7.565, 21.221], [0.818, 7.568, 22.697], [0.864, 2.317, 20.737], [2.014, 4.516, 18.34], [3.267, 7.804, 15.406], [0.537, 9.186, 18.657], [6.665, 5.863, 18.134], [3.587, 9.312, 20.933], [2.105, 9.716, 17.4], [10.868, 5.698, 18.215], [8.51, 0.562, 22.744], [2.167, 1.862, 17.72], [9.33, 8.14, 15.512], [4.539, 4.072, 19.15], [3.26, 7.56, 22.746], [3.586, 2.315, 20.932], [10.256, 1.543, 16.405], [8.836, 9.314, 20.933], [10.844, 2.469, 18.186], [3.261, 4.062, 22.746], [5.036, 2.414, 16.97], [9.95, 0.564, 21.22], [7.382, 0.56, 18.16], [9.105, 4.816, 15.57], [5.378, 9.302, 16.768], [4.7, 0.564, 21.22], [6.068, 0.568, 22.694], [0.866, 5.818, 20.738], [8.837, 2.314, 20.931], [6.068, 7.566, 22.696], [3.525, 8.32, 17.196], [0.865, 9.316, 20.737], [7.865, 3.23, 15.547], [2.276, 0.658, 14.57], [7.365, 5.812, 22.322], [6.115, 9.316, 20.738], [4.491, 7.7, 19.084], [4.823, 6.044, 17.243], [8.511, 4.062, 22.745], [3.897, 2.212, 18.545], [8.773, 1.43, 13.986], [5.54, 6.596, 14.767], [4.466, 2.036, 14.406], [2.05, 7.139, 18.117], [2.65, 9.006, 13.27], [3.777, 4.713, 14.205], [6.637, 0.836, 15.458], [7.246, 7.764, 18.474]]}, "run_times": ["melt and quench of 2 cells with the learned potential PET-MAD, 64 runs (152 atoms): 2,449 to 5,325 s each on 4 vCPUs (AMD EPYC, Intel Xeon).", "r²SCAN relaxation, 127 runs (152 atoms): 85 to 1,193 s each on 16 vCPUs (AMD EPYC, Intel Xeon).", "HSE06 single point, 4 runs (152 atoms): 328 to 542 s each on 16 vCPUs (AMD EPYC)."]}